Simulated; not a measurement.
{"formula": "Ca2MgAs2", "space_group": "Cmc2_1", "property": "spontaneous polarisation and its reversal", "method": {"name": "r²SCAN+rVV10, by the Berry phase along a path from a relaxed non-polar structure, at 0 K", "program": "The DFT code, with our own scripts for that structure, the path, the branch and the barrier", "known_error": "In our tests on 22 ferroelectric phases, the polarisation at 0 K was typically 28% from the one measured at finite temperature and usually too high, by half or more in all five with barriers under 5 meV per atom. At worst it was 6.6 times the measured one in SrBi₂Ta₂O₉ and 3.5 times in Sn₂P₂S₆, or 1.9 and 2.3 times other published values, which we took up only after seeing those misses. No measurement tests the barrier or the field."}, "notes": ["The polarisation is the change from the reference, a non-polar structure halfway to the reversed crystal, on the one branch that the Berry phase follows over 6 points of a path from there to the crystal, which are interpolated and not relaxed. It is the charge that this route carries, and one that moves other atoms, or turns whole molecules, can give another size or the opposite sign.", "The reference was relaxed with its symmetry held, and is given with its own axes, origin and order of sites.", "The shifts of the crystal's sites run from the reference to the crystal, and are measured from the mean of the As atoms.", "The reference is the top of the path. Another route could be easier.", "The ideal field comes from the path's steepest slope of the energy against the polarisation, with the whole crystal turning over at once. Real crystals switch at far lower fields, by moving the walls between domains, if they don't break down first.", "Of four far references that were found, DFT was given only the two that a learned potential, PET-OMat, chose after relaxing each itself. No value here is the potential's.", "References were sought only in the crystal's primitive cell. An antipolar order that needs a larger cell wasn't tried, and could lie far lower, even below the crystal.", "The remaining notes are on the crystal's structure and ground state.", "The gap in r²SCAN+rVV10 is typically 20 to 30% too narrow, by our tests."], "caution": "Some of these results are doubtful; see the notes after them.", "values": {"spontaneous_polarisation_μC_per_cm2": 13.2, "switching_barrier_upper_bound_meV_per_atom": 71.4, "polar_well_depth_upper_bound_meV_per_atom": 71.4, "ideal_switching_field_upper_bound_MV_per_cm": 63.3, "its_components_along_the_axes_μC_per_cm2": {"c": -13.2}, "quanta_between_branches_μC_per_cm2": {"c": 46.2}, "shifts_along_the_polarisation_Å": {"Ca1": 0.16, "Ca2": -0.47, "Mg": 0.83, "As1": 0.15, "As2": -0.15}, "reference_band_gap_eV": 0.22, "reference_energy_above_the_crystal_meV_per_atom": 71.4, "reference_structure": {"space_group": "Cmcm", "cell": {"a": 4.439, "b": 16.441, "c": 6.613}, "sites": [["Ca", "4a", 0, 0, 0], ["Ca", "4c", 0, 0.1963, 0.25], ["Mg", "4c", 0, 0.4008, 0.25], ["As", "4c", 0, 0.5657, 0.25], ["As", "4c", 0, 0.8262, 0.25]]}}, "structure": {"cell": {"a": 4.284, "b": 16.198, "c": 7.205}, "sites": [["Ca", "4a", 0, 0.0345, 0], ["Ca", "4a", 0, 0.2013, 0.3364], ["Mg", "4a", 0, 0.4022, 0.157], ["As", "4a", 0, 0.1767, 0.7513], ["As", "4a", 0, 0.4383, 0.7918]], "relaxed_in": "r²SCAN+rVV10", "starting_structure": "a calculated one, made by putting other elements into a structure from the Materials Project or the Crystallography Open Database and relaxing it with the learned potential PET-OMat"}, "ground_state": {"method": "r²SCAN+rVV10", "program": "dft", "energy_above_hull_meV_per_atom": 0, "magnetic_order": "none"}, "notes_on_the_results": {"notes": ["The path has a gap at every point that was calculated.", "The search went on to far references, which take a large shear, or a shift of over 1.2 Å for some atom or 0.56 Å as a root mean square. Their paths' values are printed only for comparison, since a real crystal may well not switch by so long a route.", "A far one, in space group P2_1/c, lies 264 meV per atom above the crystal. Its unrelaxed path's barrier is 264 meV per atom, and it carries 13.2 μC/cm².", "A far one, in space group P2_1/c, lies 268 meV per atom above the crystal. Its unrelaxed path's barrier is 317 meV per atom, and it carries 79.2 μC/cm²."]}, "run_times": {"this_property": ["r²SCAN+rVV10 relaxation (10 atoms, 48 k-points, 6 steps): 15 s on 4 vCPUs (AMD EPYC).", "r²SCAN+rVV10 relaxation, 5 runs (10 atoms): from 6 s (72 k-points, 2 steps) to 13 s (40 k-points, 9 steps) on 16 vCPUs (AMD EPYC), summing to 45 s.", "r²SCAN+rVV10 single point (10 atoms, 162 k-points): 19 s on 4 vCPUs (AMD EPYC).", "r²SCAN+rVV10 single point, 2 runs (10 atoms): 9 s (144 k-points) and 9 s (160 k-points) on 16 vCPUs (AMD EPYC).", "r²SCAN+rVV10 single point with band energies, 5 runs (10 atoms): from 7 s (40 k-points, bands at 44 k-points) to 13 s (135 k-points, bands at 116 k-points) on 16 vCPUs (AMD EPYC), summing to 49 s.", "r²SCAN+rVV10 single point with band energies, 3 runs (10 atoms): from 12 s (90 k-points, bands at 5 k-points) to 15 s (135 k-points, bands at 7 k-points) on 4 vCPUs (AMD EPYC), summing to 40 s.", "r²SCAN+rVV10 single point with Berry-phase polarisation, 7 runs (10 atoms): from 20 s to 28 s (both of those: 245 k-points) on 4 vCPUs (AMD EPYC), summing to 3.0 min.", "r²SCAN+rVV10 single point with Berry-phase polarisation, 20 runs (10 atoms): from 10 s to 16 s (both of those: 245 k-points) on 16 vCPUs (AMD EPYC), summing to 4.2 min.", "The learned potential PET-OMat, screening of polarisation-switching paths (10 atoms, 4 paths): 21 s on 4 vCPUs (AMD EPYC).", "Together these used 1.9 vCPU-hours."]}}